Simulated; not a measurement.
{"formula": "Ba2SiO4", "space_group": "Pnma", "property": "point defect", "of": {"defect": "K on Ba's site", "site": ["Ba", "4c", 0.3389, 0.25, 0.9155]}, "method": {"name": "r²SCAN supercell at one k-point, searched from several starting structures in PBEsol, relaxed in VASP, given its energies by single points in our DFT code, corrected for its size, and set against HSE06's band edges, with VASP's changes of energy in a larger supercell of 112 atoms", "program": "VASP 6.6.1 for the supercells' structures, with our DFT code for their energies, our DFT code for the band edges and the permittivity, and pydefect 0.10.1 for the correction", "known_error": "Twenty-four acceptors' levels were 0.26 eV from measured ones on average, and mostly too deep, and localised holes were up to 0.8 eV too deep; formation energies were 0.5 eV off for Schottky and Frenkel pairs, nearly all in halides, and a like calculation of neutral oxygen vacancies was 0.8 eV off; those tests had no larger supercell, with which 21 acceptors' error fell from 0.22 to 0.16 eV. All those tests but the oxygen vacancies' had VASP's energies for the supercells, and not our DFT code's. The cells weren't relaxed again in our DFT code, which would usually change the energies only slightly. A capture's relaxation and emission peak are more sensitive to that."}, "notes": ["Only the nearest neighbours are listed, so longer bonds may be left out. An element's sites are numbered in the order in which the structure lists them. HSE06 often makes so wide a gap too narrow, by a few tenths of an eV or, in the widest, by over 2 eV, so levels may lie further from one edge or both than is given, and one just inside the true gap may be missed. The edges' error also passes into the formation energies of charged states, and of those with a shallow or localised carrier.", "The remaining notes are on the crystal's structure and ground state.", "The gap in r²SCAN is typically 20 to 30% too narrow, by our tests."], "caution": "Some of these results are doubtful; see the notes after them.", "values": {"host_band_gap_eV": 6.42, "stable_charges": [0, -1], "further_charges_may_be_stable": true, "transition_levels": [{"charges": "0/-1", "above_valence_band_eV": 1.17, "below_conduction_band_eV": 5.25, "kind": "hole localised at the defect"}], "formation_energy_with_fermi_level_at_valence_band_top_eV": {"+1": 1.34, "0": 1.02, "-1": 2.19}, "formation_energy_with_fermi_level_in_mid_gap_eV": -1.02, "growth_for_these_energies": {"favours_the_defect": "most", "chemical_potentials_from_elements_at_0_K_eV": {"K": -2.26, "Ba": -5.53}, "in_equilibrium_with": ["O₂ gas at 1000 K and 1 bar", "solid K₂SiO₃ from the Materials Project"]}, "unpaired_electrons": {"0": 1, "-1": 0}, "capture_of_a_carrier": {"charge_before": 0, "captures": "electron", "zero_phonon_line_eV": 5.25, "relaxation_energy_eV": 1.24, "mean_phonon_energy_meV": 60, "huang_rhys_factor": 20.8, "classical_barrier_to_nonradiative_capture_eV": 3.24, "emission_peak_if_radiative_eV": 4.01, "emission_width_at_300_K_eV": 0.71}}, "structure": {"cell": {"a": 7.521, "b": 5.802, "c": 10.257}, "sites": [["Ba", "4c", 0.0086, 0.25, 0.1943], ["Ba", "4c", 0.3389, 0.25, 0.9155], ["Si", "4c", 0.272, 0.25, 0.5794], ["O", "4c", 0.1941, 0.25, 0.4291], ["O", "4c", 0.4885, 0.25, 0.584], ["O", "8d", 0.1929, 0.0189, 0.6498]], "relaxed_in": "r²SCAN", "starting_structure": "a calculated one from the Materials Project"}, "ground_state": {"method": "r²SCAN", "program": "our DFT code", "energy_above_hull_meV_per_atom": 0, "magnetic_order": "none"}, "notes_on_the_results": {"notes": ["Charges from +1 to −1 were calculated, in a supercell of 56 atoms whose images lie 9.5 Å apart. There, at one mean-value k-point, away from Γ, VASP relaxed 43 defect structures with PBEsol, and then, with r²SCAN, the best at each charge that the defect held. A relaxation stops, often at its first step in the second functional, once it is predicted to gain under 4 meV more in the first or 8 meV in the second, and that gain is counted. One that runs out of steps may have up to 50 meV left. The size correction (after Kumagai and Oba) uses a static permittivity of 12.5 to 18.2 by axis. Each of two sites of Ba had its own search through the charges. The numbers here are for the site Ba2, on which the defect costs least in r²SCAN, to within 0.05 eV, at a charge of 0.", "Aligned by the mean electrostatic potential, HSE06's valence-band top lies 0.78 eV below r²SCAN's, and its conduction-band bottom 0.29 eV above r²SCAN's, whose gap is 5.35 eV with the supercell's settings. Unless it is said below, a deep level stays put while those edges move, so its depth changes by that edge's shift.", "The formation energies and levels are from single points in our DFT code with r²SCAN, at the same k-point, on the structures that VASP relaxed: the perfect cell's and the defect's at charges of +1, 0 and −1, and also as the trapped hole distorts it. The elements' energies are our DFT code's too, as the chemical potentials are. The structures, the spins, the orbitals that decide which states count, the changes in the larger supercell and the relaxation that follows a capture are VASP's. So are r²SCAN's own gap and band edges above, and the energy by which the perfect crystal traps a carrier, which therefore compares only roughly with the energies here. Any other structure's energy is VASP's, plus the two codes' difference at the nearest of those charges.", "With r²SCAN, VASP also relaxed the states that are stable or nearly so in a larger supercell, of 112 atoms whose images lie 12.7 Å apart, and corrected them likewise. That changed their energies by +0.09 eV at 0 with the hole trapped, +0.03 eV at 0 with the hole trapped in another way and +0.03 eV at −1. The results include those changes, while the structures, the relaxation that follows a capture and any other state's energy are the first cell's. Counting from the valence-band top, the first cell alone gave (0/−1) at 1.19 eV.", "At the level (0/−1) the hole is localised on a single O (one with 4 Ba, 1 K and 1 Si neighbours). Its energy is taken from the orbital that it empties, in the distorted cell with that orbital filled, since r²SCAN would spread it out, and moves with the valence-band top from r²SCAN to HSE06. It isn't known whether the defect can turn positive, since no starting structure put a second hole into the first one's distortion.", "At a charge of −1, it has 8 O at 2.71 to 3.12 Å and 1 Si at 3.25 Å, where Ba had 8 O at 2.64 to 3.11 Å and 1 Si at 3.26 Å. At a charge of 0 the defect has the localised hole. 66% of its orbital is on one O, with 20% on another O nearby. The first O's bond to Si, of 1.62 Å, lengthens by 0.04 Å, its bond to K, of 2.71 Å, lengthens by 0.07 Å, and its 4 bonds to Ba, of 2.84 to 3.49 Å, lengthen by between 0.03 and 0.23 Å. Farther out, two O at 2.67 to 3.40 Å move most, by 0.25 to 0.29 Å.", "At a charge of +1 it or the atoms near it can rearrange, but the best such structure that was found misses being stable by 0.32 eV where it comes nearest: it has 8 O at 2.53 to 3.07 Å and 1 Si at 3.07 Å, where Ba had 9 O at 2.64 to 3.23 Å and 1 Si at 3.26 Å (of which 1 O is now 3.38 Å away), and lies 0.4 Å off the site, and 2 O atoms have moved 2.2 Å off their sites, and two O have formed a bond of 1.50 Å.", "At a charge of 0 the defect can capture an electron from the conduction-band bottom, which frees 5.25 eV. The atoms then move, by 3.7 amu^½ Å in mass-weighted distance, and give 1.24 eV to phonons, so the emission peaks at 4.01 eV. Of that relaxation, 0.45 eV is the correction for the cell's size, mostly for the ions' polarisation beyond it. The motion and its forces are only those within the cell. By the forces that set off that motion, the phonons' mean energy is 60 meV, and so the Huang–Rhys factor is 21. That makes the band 0.64 eV wide at half its height in the cold, and 0.71 eV at 300 K. The two states' parabolas cross 3.2 eV up, which is the classical barrier to capture without light. Any error in HSE06's gap passes into these energies. Stiff modes rule the phonons' mean energy, so the Huang–Rhys factor is a lower bound. The electron is taken from its band's edge, though by this method it first traps itself in this crystal, by perhaps 0.21 eV, which would lower the zero-phonon line by as much. In our tests in GaN, this method's emission peaks were 0.15 to 0.9 eV too low.", "At a charge of −1 at least one starting structure didn't settle, or rearranged the whole cell, and is left out.", "The levels on the other site are only for information, and are from r²SCAN's energies in the first supercell, counted from HSE06's valence-band top. On Ba1 it costs 0.36 eV more in mid-gap, and has (0/−1) at 1.12 eV.", "By this method a hole also traps itself in the perfect crystal, by 0.72 eV, so no more than the rest of its depth binds it to the defect.", "O₂ is taken as no richer than at 1000 K and 1 bar, and all else is at 0 K. With the Fermi level less than 4.23 eV below the conduction-band bottom its energy is below zero, so it would form until it had pushed the Fermi level back."]}, "run_times": {"this_property": ["Our DFT code, r²SCAN single point, 6 runs: from 17 s (56 atoms, 1 k-point, charged cell) to 90 s (56 atoms, 1 k-point, spin-polarised) on 4 vCPUs, summing to 4.1 min.", "Our DFT code, HSE06 single point with band energies (28 atoms, 18 k-points, bands at 7 k-points): 2.0 min on 16 vCPUs (AMD EPYC 9R45).", "Our DFT code, r²SCAN single point with band energies, 2 runs (28 atoms, 54 k-points): 20 s (bands at 4 k-points) and 25 s (bands at 12 k-points) on 4 vCPUs (Intel Xeon).", "Our DFT code, r²SCAN DFPT Γ-point phonons, permittivity and Born charges with their ground state (28 atoms, 24 k-points, further k-points of its own for the field's response): 4.1 min on 4 vCPUs (Intel Xeon 6975P-C).", "pydefect, finite-size charge corrections, 62 runs: 2 to 4 s each on 4 vCPUs, summing to 2.8 min.", "Its runs, timed or not, include those on the perfect crystal, and any on an element, but not those behind its hull of competing phases."]}}